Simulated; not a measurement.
{"formula": "TlSmSe2", "space_group": "R-3m", "property": "electric field gradients and quadrupole couplings", "method": {"name": "r²SCAN+rVV10", "program": "our DFT code", "known_error": "In our tests on 74 crystals, 83 quadrupole couplings of various elements lay typically 10% from the measured ones, and within 25% four times in five, though small ones can be far off."}, "notes": ["The gradients are for atoms at rest. Vzz is the tensor's principal value of largest size.", "Spin–orbit coupling is left out, which can move the gradients at and beside Tl. In our tests it moved some heavy elements' by next to nothing, and Bi's in Bi₂Se₃ by over half.", "We haven't compared a gradient at Tl with measurement, so the known error doesn't cover it.", "The remaining notes are on the crystal's structure and ground state.", "Sm is calculated as trivalent, with its 4f electrons held in the core, so their moment and levels are left out. Its PAW file is pslibrary's, regenerated with an added f projector that was set by agreement with VASP.", "Sm's empty 4f level may really lie below the conduction band, and narrow the gap.", "The gap in r²SCAN+rVV10 is typically 20 to 30% too narrow, by our tests.", "The ground state's values with spin–orbit coupling are our DFT code's without it, plus the changes that VASP finds in r²SCAN, since our DFT code can't add it with our PAW files that hold 4f electrons in the core."], "structure": {"cell": {"a": 4.217, "c": 23.036}, "sites": [["Tl", "3a", 0, 0, 0], ["Sm", "3b", 0, 0, 0.5], ["Se", "6c", 0, 0, 0.2369]], "relaxed_in": "r²SCAN+rVV10", "starting_structure": "a calculated one from the Materials Project"}, "values": {"sites": {"Tl": {"Vzz_1e21_V_per_m2": -5.39, "asymmetry": 0.0}, "Sm": {"Vzz_1e21_V_per_m2": null}, "Se": {"Vzz_1e21_V_per_m2": 2.38, "asymmetry": 0.0, "Vzz_axis": "along c"}}}, "ground_state": {"method": "r²SCAN+rVV10", "program": "our DFT code", "energy_above_hull_meV_per_atom": 0, "magnetic_order_without_4f_moments": "none"}, "notes_on_the_results": {"notes": ["In 10²¹ V/m², Vzz comes out as +1.67 (asymmetry 0.00) at Sm. That isn't given as a value, since the 4f electrons are frozen as a round shell, which leaves out their own gradient.", "By Löwdin's projections, Se's p orbital along the axis of Vzz holds 1.54 electrons, and the two across it 1.57 each on average. These counts move charge from anions to cations, so they compare only between sites with like neighbours, and to about 0.03 electron. In our tests an imbalance of under 0.2 electron followed the gradient poorly."]}, "run_times": {"this_property": ["Our DFT code, r²SCAN+rVV10 single point with electric field gradients (4 atoms, 392 k-points): 11 s on 4 vCPUs (Intel Xeon).", "Our DFT code, r²SCAN+rVV10 single point (4 atoms, 392 k-points): 12 s on 4 vCPUs (AMD EPYC).", "Together these used 92 vCPU-seconds."]}}